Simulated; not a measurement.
{"formula": "C18H12N4", "space_group": "P-1", "property": "spin–orbit splittings at the band edges", "method": {"name": "r²SCAN with spin–orbit coupling", "program": "dft", "known_error": "In our tests on 11 semiconductors with no atom heavier than tellurium, r²SCAN's split-off energies were typically 5% under the measured ones (in Carrier and Wei, arXiv:cond-mat/0403409), while its gaps are usually too narrow, and its spin splittings have had only one test against measurement (Sakano et al., arXiv:1205.3005)."}, "notes": ["The bands, and so the gap, were made self-consistent with spin–orbit coupling, with no atom moved.", "The crystal has an inversion, which with time reversal keeps every level twofold, so no band's spins are split.", "Coordinates of k are in the reciprocal axes of the conventional cell."], "caution": "The crystal's structure or ground state is in some doubt; see the notes after the results.", "values": {"r²SCAN_gap_without_the_coupling_eV": 1.63, "r²SCAN_gap_with_the_coupling_eV": 1.63, "valence_top_at": "zone-boundary point k = (0, 0, 0.5)", "conduction_bottom_at": "zone-boundary point k = (0, 0, 0.5)", "valence_spin_splitting_meV": 0, "valence_spin_splitting_coefficient_α_eV_Å": 0, "conduction_spin_splitting_meV": 0, "conduction_spin_splitting_coefficient_α_eV_Å": 0}, "structure": {"cell": {"a": 6.332, "b": 7.511, "c": 8.005, "alpha": 104.23, "beta": 92.85, "gamma": 104.63}, "sites": [["C", "2i", 0.0171, 0.2025, 0.4027], ["C", "2i", 0.0511, 0.9285, 0.495], ["C", "2i", 0.1911, 0.311, 0.9309], ["C", "2i", 0.2711, 0.4343, 0.8304], ["C", "2i", 0.2769, 0.157, 0.9307], ["C", "2i", 0.3054, 0.776, 0.3809], ["C", "2i", 0.4377, 0.4045, 0.7304], ["C", "2i", 0.4419, 0.1255, 0.8298], ["C", "2i", 0.4755, 0.7502, 0.2717], ["H", "2i", 0.0627, 0.3342, 1.0112], ["H", "2i", 0.2034, 0.5528, 0.8291], ["H", "2i", 0.2125, 0.0618, 1.0097], ["H", "2i", 0.2563, 0.6706, 0.4549], ["H", "2i", 0.505, 0.502, 0.6542], ["H", "2i", 0.4925, 0.9954, 0.1743], ["N", "2i", 0.0567, 0.316, 0.3254], ["N", "2i", 0.2134, 0.913, 0.39]], "relaxed_in": "r²SCAN+rVV10", "starting_structure": "a measured one from the Crystallography Open Database"}, "ground_state": {"method": "r²SCAN+rVV10", "program": "dft", "energy_above_hull_meV_per_atom": 289, "magnetic_order": "none"}, "notes_on_the_results": {"notes": ["Without the coupling, neither edge is a threefold level that lies clear of the other bands, so no split-off energy is given.", "The remaining notes are on the crystal's structure and ground state.", "Its volume ends 7% smaller than in the measured structure from which it began. The calculation leaves out thermal and zero-point expansion.", "In our tests on crystals of molecules, so narrow a gap in r²SCAN+rVV10 was typically 25 to 40% narrower than HSE06's, which may itself be too narrow."]}, "run_times": {"this_property": ["r²SCAN single point, 2 runs (34 atoms): 7 s (36 k-points) and 10 s (120 k-points) on 16 vCPUs (AMD EPYC).", "r²SCAN single point with band energies, 2 runs (34 atoms, 36 k-points): 6 s (bands at 7 k-points) and 10 s (bands at 116 k-points) on 16 vCPUs (AMD EPYC).", "r²SCAN+SOC single point with band energies (34 atoms, 36 k-points, with a search for the band edges over many further k-points): 14 s on 16 vCPUs (AMD EPYC).", "Together these used 13 vCPU-minutes."]}}